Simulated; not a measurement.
{"formula": "In6Ge2IrO8", "space_group": "Fm-3m", "property": "band gap", "method": {"name": "HSE06, without phonons or spin–orbit coupling", "program": "dft", "known_error": "In our tests HSE06 left no gap in two magnets that are measured to have one of about 1 eV or more."}, "notes": ["The calculation keeps the crystal's symmetry, so it could miss a gap that needs orbitals or charges to order, or atoms to pair.", "The remaining notes are on the crystal's structure and ground state.", "Without a U, r²SCAN can turn an insulating oxide or halide with moments into a metal.", "r²SCAN can give a metal moments that are too large, or that the real one lacks, and can choose the wrong order."], "caution": "The crystal's structure or ground state is in some doubt; see the notes after the results.", "structure": {"cell": {"a": 10.122}, "sites": [["In", "24e", 0.2512, 0, 0], ["Ge", "8c", 0.25, 0.25, 0.25], ["Ir", "4a", 0, 0, 0], ["O", "32f", 0.3524, 0.3524, 0.3524]], "relaxed_in": "r²SCAN", "starting_structure": "a calculated one from the Alexandria database"}, "values": {"band_gap_eV": 0.0}, "ground_state": {"method": "r²SCAN", "program": "dft", "energy_above_hull_meV_per_atom": 86, "band_gap_eV": 0.0, "band_gap_with_spin_orbit_eV": 0.0, "magnetic_order": "ferromagnetic", "kind_of_order_is_decided_in_this_method": false}, "notes_on_the_results": {"notes": ["It isn't counted as a half-metal in HSE06: the majority spin has a gap of 0.96 eV, but the Fermi level lies at or beyond its lower edge.", "The remaining notes are on the crystal's structure and ground state.", "The magnetic order is undecided, since no order with opposed spins was tried."]}, "run_times": {"this_property": ["HSE06 single point with band energies (17 atoms, 4×4×4 k-mesh, bands at 1 k-point, spin-polarised): 41 s on 16 vCPUs (AMD EPYC).", "PBEsol+U single point (17 atoms, 2×2×2 k-mesh, spin-polarised): 4 s on 4 vCPUs (AMD EPYC).", "HSE06 single point (17 atoms, 4×4×4 k-mesh, spin-polarised): 2.7 min on 16 vCPUs (Intel Xeon).", "Together these used 54 vCPU-minutes."]}}